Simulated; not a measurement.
{"formula": "C2H6N8O5", "space_group": "P-1", "property": "band gap", "method": {"name": "HSE06, without phonons or spin–orbit coupling, but for the values that name the coupling", "program": "dft", "known_error": "In our tests on crystals of molecules or rare-gas atoms, HSE06's gap was 2 to 4.6 eV narrower than our G₀W₀'s and 3.8 narrower than one measured band gap, though 0.3 above one edge of absorption."}, "notes": ["Coordinates of k are in the reciprocal axes of the conventional cell."], "structure": {"cell": {"a": 5.631, "b": 7.576, "c": 9.452, "alpha": 79.33, "beta": 88.4, "gamma": 77.42}, "sites": [["C", "2i", 0.0849, 0.2455, 0.4111], ["C", "2i", 0.1445, 0.1624, 0.5504], ["H", "2i", 0.0751, 0.7854, 0.9767], ["H", "2i", 0.1743, 0.2297, 0.3108], ["H", "2i", 0.1977, 0.3521, 0.8889], ["H", "2i", 0.297, 0.06, 0.6], ["H", "2i", 0.3313, 0.1563, -0.0012], ["H", "2i", 0.3301, 0.3623, 0.0462], ["O", "2i", 0.0159, 0.2877, 0.0712], ["O", "2i", 0.2577, 0.8979, 0.0408], ["O", "2i", 0.3717, 0.92, 0.2539], ["O", "2i", 0.4128, 0.7675, 0.706], ["O", "2i", 0.4538, 0.4944, 0.1508], ["N", "2i", 0.0427, 0.7628, 0.3709], ["N", "2i", 0.0492, 0.7949, 0.2227], ["N", "2i", 0.1311, 0.6357, 0.5814], ["N", "2i", 0.2122, 0.6369, 0.4488], ["N", "2i", 0.2335, 0.2891, 0.995], ["N", "2i", 0.2339, 0.8724, 0.1769], ["N", "2i", 0.264, 0.5152, 0.6937], ["N", "2i", 0.4105, 0.6032, 0.7484]], "relaxed_in": "r²SCAN+rVV10", "starting_structure": "a measured one from the Crystallography Open Database"}, "values": {"band_gap_eV": 4.91, "gap_type": "direct", "valence_top_at": "zone-boundary point k = (0.5, 0, 0)", "conduction_bottom_at": "zone-boundary point k = (0.5, 0, 0)", "least_direct_gap_eV": 4.91, "band_gap_with_spin_orbit_eV": 4.91}, "ground_state": {"method": "r²SCAN+rVV10", "program": "dft", "energy_above_hull_meV_per_atom": 690, "band_gap_eV": 3.82, "magnetic_order": "none"}, "notes_on_the_results": {"notes": ["The conduction bands are as low at the zone-boundary point k = (0.5, 0.5, 0.5), to within 0.01 eV.", "Spin–orbit coupling doesn't change the gap in r²SCAN on this structure, and so is taken not to change HSE06's.", "The remaining notes are on the crystal's structure and ground state.", "Its volume ends 5% smaller than in the measured structure from which it began. The calculation leaves out thermal and zero-point expansion."]}, "run_times": {"this_property": ["HSE06 single point with band energies (42 atoms, 18 k-points, bands at 8 k-points): 28 s on 16 vCPUs (AMD EPYC).", "r²SCAN single point, 2 runs (42 atoms): 6 s (24 k-points) and 14 s (112 k-points) on 16 vCPUs (AMD EPYC).", "r²SCAN single point with band energies, 3 runs (42 atoms, 24 k-points): from 7 s (bands at 15 k-points) to 13 s (bands at 53 k-points) on 16 vCPUs (AMD EPYC), summing to 32 s.", "r²SCAN+SOC single point with band energies (42 atoms, 24 k-points, with a search for the band edges over many further k-points): 18 s on 16 vCPUs (Intel Xeon).", "Together these used 26 vCPU-minutes.", "Of these, the runs added for a study of the band edges with spin–orbit coupling (methods run: r²SCAN, r²SCAN+SOC) used 19 vCPU-minutes.", "A calculation may also rest on runs that weren't added for it."]}}